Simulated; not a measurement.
{"formula": "HfTeO5", "space_group": "C2/c", "property": "Raman spectrum", "method": {"name": "harmonic modes at Γ, from force constants, Born charges and Raman tensors by perturbation theory in r²SCAN, with Placzek's formula for a powder's areas at 532 nm and 300 K, off resonance", "program": "The DFT code, with our own scripts for the modes, their symmetries and their areas", "known_error": "In our tests on 40 insulators, half of 110 measured Raman lines were met within 1.4%, and nine in ten within 7%; the line of largest area was the one that is measured strongest in 8 of 10 crystals (whose spectra we took from memory), and no efficiency was set against a measured one."}, "notes": ["Strongest means of largest area. Widths aren't calculated, and a narrow line may stand taller.", "Only a few kinds of bond are examined in naming a mode's motion, so it may also stretch others.", "The values leave out spin–orbit coupling.", "The remaining notes are on the crystal's structure and ground state.", "The gap in r²SCAN is typically 20 to 30% too narrow, by our tests."], "caution": "Some of these results are doubtful; see the notes after them.", "values": {"lines_allowed_by_symmetry": 18, "strongest_line_cm-1": 892, "strongest_line_percent_of_area": 50, "strongest_line_efficiency_1e-9_per_cm_per_sr": 340, "total_efficiency_1e-9_per_cm_per_sr": 680, "lines": [{"frequency_cm-1": 95, "symmetry": "Bg", "area_percent_of_strongest": "<1", "kinetic_energy_and_motion": "O 99%"}, {"frequency_cm-1": 113, "symmetry": "Bg", "area_percent_of_strongest": "<1", "kinetic_energy_and_motion": "O 91%"}, {"frequency_cm-1": 134, "symmetry": "Ag", "area_percent_of_strongest": "<1", "kinetic_energy_and_motion": "Hf 94%"}, {"frequency_cm-1": 160, "symmetry": "Ag", "area_percent_of_strongest": 4, "kinetic_energy_and_motion": "O 96%"}, {"frequency_cm-1": 164, "symmetry": "Bg", "area_percent_of_strongest": 2, "kinetic_energy_and_motion": "Hf 88%"}, {"frequency_cm-1": 196, "symmetry": "Bg", "area_percent_of_strongest": "<1", "kinetic_energy_and_motion": "Hf 98%"}, {"frequency_cm-1": 286, "symmetry": "Ag", "area_percent_of_strongest": 1, "kinetic_energy_and_motion": "O 100%"}, {"frequency_cm-1": 352, "symmetry": "Ag", "area_percent_of_strongest": 3, "kinetic_energy_and_motion": "O 98%"}, {"frequency_cm-1": 358, "symmetry": "Bg", "area_percent_of_strongest": 23, "kinetic_energy_and_motion": "O 97%"}, {"frequency_cm-1": 394, "symmetry": "Ag", "area_percent_of_strongest": "<1", "kinetic_energy_and_motion": "O 100%"}, {"frequency_cm-1": 395, "symmetry": "Bg", "area_percent_of_strongest": "<1", "kinetic_energy_and_motion": "O 99%"}, {"frequency_cm-1": 439, "symmetry": "Bg", "area_percent_of_strongest": "<1", "kinetic_energy_and_motion": "O 100%"}, {"frequency_cm-1": 505, "symmetry": "Ag", "area_percent_of_strongest": 26, "kinetic_energy_and_motion": "O 100%"}, {"frequency_cm-1": 691, "symmetry": "Bg", "area_percent_of_strongest": 4, "kinetic_energy_and_motion": "O 100%; stretches Te–O"}, {"frequency_cm-1": 698, "symmetry": "Bg", "area_percent_of_strongest": "<1", "kinetic_energy_and_motion": "O 100%; stretches Te–O"}, {"frequency_cm-1": 705, "symmetry": "Ag", "area_percent_of_strongest": 30, "kinetic_energy_and_motion": "O 100%; stretches Te–O"}, {"frequency_cm-1": 892, "symmetry": "Ag", "area_percent_of_strongest": 100, "kinetic_energy_and_motion": "O 100%; stretches Te–O"}, {"frequency_cm-1": 894, "symmetry": "Bg", "area_percent_of_strongest": 2, "kinetic_energy_and_motion": "O 99%; stretches Te–O"}], "optical_modes_by_where_symmetry_allows_them": {"Raman": "8Ag + 10Bg", "infrared": "10Au + 11Bu"}, "mean_electronic_permittivity": 4.12}, "structure": {"cell": {"a": 8.514, "b": 6.193, "c": 7.339, "beta": 115.41}, "sites": [["Hf", "4e", 0, 0.4636, 0.25], ["Te", "4a", 0, 0, 0], ["O", "4e", 0, 0.1047, 0.25], ["O", "8f", 0.0122, 0.3045, 0.966], ["O", "8f", 0.2409, 0.023, 0.6256]], "relaxed_in": "r²SCAN", "starting_structure": "a calculated one from the Alexandria database"}, "ground_state": {"method": "r²SCAN", "program": "dft", "energy_above_hull_meV_per_atom": 0, "magnetic_order": "none"}, "notes_on_the_results": {"notes": ["In the vibration at 892 cm⁻¹, with the largest move of an atom taken as 0.1 Å, the first-order changes of length include 0.00 to +0.10 Å for Te–O (1.86 to 1.95 Å long, and changing most at 1.86) and −0.10 to −0.01 Å for Hf–O (1.99 to 2.35 Å long, and changing most at 1.99).", "For the three strongest lines, the sites with at least 15% of the kinetic energy are: O3 (72%) and O2 (27%) in the Ag line at 892 cm⁻¹; O2 (71%) and O3 (26%) in the Ag line at 705 cm⁻¹; O1 (68%) and O2 (29%) in the Ag line at 505 cm⁻¹. An element's sites are numbered in the structure's order.", "With a least direct gap of only 2.94 eV in r²SCAN, the Raman strengths are rough, and in our test a gap of 1.2 eV gave ZnO the wrong strongest line. They grow fast as a gap narrows, so any error in the gap shows in them, and a laser of 2.33 eV that is near the real gap, or above it, gives other strengths, by resonance.", "A separate calculation of its harmonic spectrum, by frozen waves, found no imaginary mode at its own wavevectors."]}, "run_times": {"this_property": ["r²SCAN DFPT Γ-point phonons, permittivity and Born charges with their ground state (14 atoms, 98 k-points, further k-points of its own for the field's response): 2.7 min on 4 vCPUs (Intel Xeon 6975P-C).", "r²SCAN DFPT Raman tensors and χ⁽²⁾ with their ground state (14 atoms, 75 k-points, further k-points of its own for the field's response): 1.8 min on 16 vCPUs (Intel Xeon).", "Together these used 40 vCPU-minutes."]}}